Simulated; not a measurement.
{"formula": "TlCl", "space_group": "Cmcm", "property": "band gap", "method": {"name": "HSE06, without phonons or spin–orbit coupling, but for the values that name the coupling", "program": "dft", "known_error": "In our tests on ten halides of Tl or Pb, HSE06 without spin–orbit coupling missed the measured gap by 0.3 eV on average, either way."}, "notes": ["HSE06's band edges were sought on its k-mesh, at points where the ground state's bands lie at or near their edges, and where its own levels pointed to a narrower gap. So a place that symmetry doesn't fix is usually taken from those bands, and is only rough.", "The change that spin–orbit coupling makes to the gap is from HSE06 made self-consistent with it.", "In our tests on five halides of Tl or Pb, HSE06's gap with the coupling was 0.4 to 1.0 eV narrower than the measured one.", "Coordinates of k are in the reciprocal axes of the conventional cell.", "The remaining notes are on the crystal's structure and ground state.", "A real form can lie above another if it is made at high pressure or temperature. DFT can also misrank two forms, as r²SCAN puts rutile above anatase, and hcp Co above bcc."], "values": {"band_gap_eV": 3.02, "gap_type": "indirect", "valence_top_at": "near k = (0, 1, 0.41)", "conduction_bottom_at": "near k = (0.45, 0, 0)", "least_direct_gap_eV": 3.05, "least_direct_gap_at": "near k = (0, 1, 0.41)", "band_gap_with_spin_orbit_eV": 2.79, "least_direct_gap_with_spin_orbit_eV": 2.87}, "measured": ["Measured on TlCl (Pm-3m): band gap 3.2 eV (single crystal, luminescence excitation spectra).", "Measured on TlCl (Pm-3m): band gap 3.22 eV (indirect).", "Measured on TlCl (Pm-3m): smallest direct gap 3.42 eV.", "Measured on TlCl (CsCl structure, Pm-3m): smallest direct gap 3.41 eV (4.2 K, X6+ to X6-)."], "structure": {"cell": {"a": 4.131, "b": 11.875, "c": 4.788}, "sites": [["Tl", "4c", 0, 0.1107, 0.25], ["Cl", "4c", 0, 0.3606, 0.25]], "relaxed_in": "r²SCAN+rVV10", "starting_structure": "a calculated one from the Materials Project"}, "ground_state": {"method": "r²SCAN+rVV10", "program": "dft", "energy_above_hull_meV_per_atom": 14, "band_gap_eV": 2.58, "band_gap_with_spin_orbit_eV": 2.34, "magnetic_order": "none"}, "notes_on_the_results": {"notes": ["The remaining notes are on the crystal's structure and ground state.", "The crystal lies 14 meV per atom above another structure of this formula, a measured one (COD 9008794) in space group Pm-3m."]}, "run_times": {"this_property": ["HSE06 single point with band energies, 2 runs (4 atoms): 8 s (36 k-points, bands at 2 k-points) and 10 s (72 k-points, bands at 5 k-points) on 16 vCPUs (AMD EPYC).", "HSE06+SOC single point with band energies (4 atoms, 36 k-points, bands at 2 k-points): 25 s on 16 vCPUs (AMD EPYC).", "Together these used 11 vCPU-minutes."]}}